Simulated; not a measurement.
{"step": "CHF3* → CF3* + H*", "face": "Rh(111)", "about": "Part of a network of reactions for the thermal atomic layer deposition of Rh on itself. The slab was cut from the crystal at rev-vdW-DF2's lattice (a = 3.811 Å), and is 6.6 Å thick, with its lowest 50% of atoms held. In rev-vdW-DF2's tests of this slab with Cl, CO and an adatom, a finer k-mesh than the energies' moved an energy of adsorption by up to 0.01 eV (0.6%), a wider cell (where the site was the same) by 0.04 eV (2.1%), and more held layers by 0.06 eV (3.0%), where the percentages are of those energies' mean size. The clean slab has no moment in rev-vdW-DF2, but r²SCAN+rVV10 has a magnetic state that is 3 meV an atom lower, which isn't used.", "method": "Plane-wave PAW DFT in our DFT code. rev-vdW-DF2 made the structures and vibrations, from starts that learned potentials proposed, and r²SCAN+rVV10, optB88-vdW and RPBE are single points on those structures. optB88-vdW is close kin to rev-vdW-DF2, so their agreement shows little, and RPBE has no dispersion, so it binds large fragments too weakly. A star marks what is adsorbed. Each fragment is alone in its cell on a clean face, where a film that grows is crowded and rough. Energies are electronic, with no zero-point energy unless they say so. The slab is Rh64, with its lowest 32 atoms held, in a cell of 1.01 nm² by 22.5 Å, with a dipole correction. Its k-mesh is 2×2 shifted for structures and 3×3 shifted for energies, which are extrapolated from a Gaussian smearing of 0.2 eV. Each energy had a search for lower electronic states. rev-vdW-DF2's also tested for a magnet, and the other methods have spin only where it found one. Wavenumbers are with the slab held still, so by the reduced mass the stretch of a bond to one of its atoms is too low, by up to about half where that atom is much the lighter. Reactants and products are each at their lowest found, and apart, from runs that aren't among those timed here. Free molecules and solids were relaxed in rev-vdW-DF2 too, in cells and meshes of their own, and each method has one cutoff for them and the slab. Atoms count as bonded within 1.22 times the sum of their covalent radii plus 0.1 Å, and hollows of different stacking aren't told apart.", "search": "The learned potential PET-MAD began 18 scans and 40 guesses with the bonds half made, and refined the lowest, which it also tried at 24 other places. Another learned potential climbed from 32 copies of the lowest tops. DFT tried 2 of the lowest paths, and a lower one may exist. Moves between sites and conformers are taken to be faster than the step. One calculator jumped between all these structures, which is the likely cause of any warning on its trajectory's energy.", "known_errors": ["Against 15 barriers of small molecules on Ru, Rh, Ir and NiAl, derived from measurements (three are those of functionals that match molecular beams, one of them RPBE), the mean absolute error was 0.41 eV (46% of the mean size) in rev-vdW-DF2, 0.50 (55%) in r²SCAN+rVV10, 0.35 (39%) in optB88-vdW and 0.16 (18%) in RPBE. On average rev-vdW-DF2 put the 7 from the gas 0.56 eV (77%) too low, the 5 splittings on the surface 0.29 eV (31%) too low and the 3 recombinations 0.28 eV (22%) too high. In rev-vdW-DF2, 29 differences between them of over 0.2 eV (0.87 on average) were 58% off, and 86% had the right sign. So rev-vdW-DF2 missed our pass mark (0.2 eV and 25%, with differences under 50% off and 85% right in sign). RPBE met it. Trends between faces are barely tested. No measured case had a halogen, a precursor or a large ligand, or was on Mo or a silicide.", "A random 162 steps were searched again on PET-MAD alone, about three times as hard and from another seed. In rev-vdW-DF2 its top was over 0.1 eV lower (about 14% of a typical barrier) in 24, and that much higher in 11. Only 10 of the lower ones were converged saddles that lead to the products, and those were at most 0.5 eV lower.", "As a test of the program alone, VASP made r²SCAN+rVV10 single points on the same structures for 1099 steps of smaller fragments without spin. Its barriers differed from our DFT code's by a mean 0.004 eV (0.6% of their mean size), and by at most 0.03."], "outcome": "The top is a saddle that was converged on DFT's forces, with a negative curvature along its mode. DFT relaxations from its two sides gave the structures before and after it. Those could stop at 0.05 eV/Å, so either may be a shelf and no true minimum.", "top_above_the_reactants_eV": {"rev-vdW-DF2": 0.92, "r²SCAN+rVV10": 0.83, "optB88-vdW": 0.99, "RPBE": 1.25, "range": "0.42 eV, 42% of their mean size (0.16 eV without RPBE)"}, "top_above_the_free_molecule_eV": {"rev-vdW-DF2": 0.73, "r²SCAN+rVV10": 0.55, "optB88-vdW": 0.73, "RPBE": 1.35, "range": "0.80 eV, 95% of their mean size (0.18 eV without RPBE)", "signs": "agree"}, "reaction_energy_eV": {"rev-vdW-DF2": -0.27, "r²SCAN+rVV10": -0.47, "optB88-vdW": -0.22, "RPBE": 0.14, "range": "0.61 eV, 222% of their mean size (0.25 eV without RPBE)", "signs": "differ, but only by RPBE's"}, "rates": {"about": "By transition-state theory, at kT/h over the highest in free energy of the top and the two sides, with no tunnelling, diffusion or count of equivalent paths. Where two fragments meet, a constant is per site, and is to be multiplied by both coverages. The adsorbate's atoms vibrate harmonically on a rigid slab, with imaginary modes and those under 50 cm⁻¹ raised to that, which understates the entropy of what is loosely bound.", "°C": [200, 300, 400], "forward": {"rev-vdW-DF2_zero_point_change_to_the_top_eV": -0.17, "rev-vdW-DF2_prefactor_over_the_top_at_300_°C_per_s": "5.8e+11", "log10_rate_constant_per_s": {"rev-vdW-DF2": [3.8, 5.2, 6.2], "r²SCAN+rVV10": [4.7, 6.0, 6.9], "optB88-vdW": [3.0, 4.6, 5.7], "RPBE": [0.2, 2.3, 3.8], "range": [4.5, 3.7, 3.1], "range_without_RPBE": [1.7, 1.4, 1.2]}}, "backward": {"rev-vdW-DF2_zero_point_change_to_the_top_eV": 0.0, "rev-vdW-DF2_prefactor_over_the_top_at_300_°C_per_s": "1.9e+13", "log10_rate_constant_per_s": {"rev-vdW-DF2": [0.6, 2.8, 4.4], "r²SCAN+rVV10": [-0.6, 1.8, 3.6], "optB88-vdW": [0.3, 2.7, 4.3], "RPBE": [1.4, 3.5, 5.0], "range": [2.0, 1.7, 1.4], "range_without_RPBE": [1.2, 1.0, 0.8]}}, "from_the_gas": {"about": "Of an ideal gas that is trapped at every collision, and then either leaves or takes this step, on 15 sites a nm².", "collisions_per_site_and_s_at_10_Pa": [9700.0, 8800.0, 8100.0], "log10_chance_per_collision": {"rev-vdW-DF2": [-9.5, -8.2, -7.3], "r²SCAN+rVV10": [-7.5, -6.6, -5.9], "optB88-vdW": [-9.5, -8.2, -7.3], "RPBE": [-16.1, -13.7, -11.9], "range": [8.6, 7.1, 6.0], "range_without_RPBE": [2.0, 1.6, 1.4]}}}, "in_rev-vdW-DF2": {"apart": {"CHF3*": "no bond to the slab", "CF3*": "C to 1 Rh", "H*": "H to 3 Rh"}, "along_the_path": {"before": {"eV_against_the_top_on_the_structures_mesh": -0.9, "parting_C2–H3_Å": 1.1, "bonded": "no bond to the slab"}, "top": {"eV_against_the_top_on_the_structures_mesh": 0.0, "parting_C2–H3_Å": 1.4, "bonded": "C to 1 Rh; H to 1 Rh"}, "after": {"eV_against_the_top_on_the_structures_mesh": -1.09, "parting_C2–H3_Å": 2.42, "bonded": "C to 1 Rh; H to 3 Rh"}}, "at_the_top": {"bonds_to_the_slab_Å": {"C2–Rh(s)": [2.38], "H3–Rh(s)": [1.64]}, "own_bonds_Å": {"F1–C2": 1.36, "C2–H3": 1.4, "C2–F4": 1.35, "C2–F5": 1.36}, "bader_charge_e": -0.14, "bader_charges_e": {"F1": -0.63, "C2": 1.67, "H3": 0.06, "F4": -0.63, "F5": -0.61}, "work_function_eV": {"clean": 5.43, "with_it": 5.57}, "d_band_centre_of_the_bonded_atoms_when_clean_eV": -1.77, "largest_move_of_a_slab_atom_Å": 0.14, "wavenumbers_cm-1": "746i 12 35 42 89 189 306 484 503 594 701 977 1009 1058 1873", "structure_Å": "F1 0.00 0.00 2.71; C2 1.25 -0.50 2.52; H3 2.18 -0.55 1.48; F4 1.26 -1.76 3.00; F5 2.07 0.25 3.29; Rh(s) 1.24 -0.47 0.14"}}, "notes": ["In RPBE the reactant lies above the free molecule at this structure, so that method's rates here mean little.", "No barrier was sought between the gas and its adsorbed state."], "run_times": ["a search for a fragment's poses with the learned potential PET-MAD (69 atoms): 324 s on 16 vCPUs (AMD EPYC).", "a search for a step's saddles with the learned potential PET-MAD (69 atoms): 905 s on 16 vCPUs (AMD EPYC).", "rev-vdW-DF2 search for a saddle and its ends in our DFT code, with the learned potential PET-MAD choosing the steps, 2 runs (69 atoms): 472 to 823 s each on 16 vCPUs (AMD EPYC, Intel Xeon).", "rev-vdW-DF2 relaxation of a slab in our DFT code (64 atoms): 27 s on 16 vCPUs (AMD EPYC).", "rev-vdW-DF2 single point on a slab in our DFT code, with a search for lower electronic states, 3 runs (64 to 69 atoms): 21 to 979 s each on 16 vCPUs (AMD EPYC, Intel Xeon).", "r²SCAN+rVV10 single point on a slab in our DFT code, with a search for lower electronic states, 2 runs (64 to 69 atoms): 103 to 133 s each on 16 vCPUs (AMD EPYC).", "optB88-vdW single point on a slab in our DFT code, with a search for lower electronic states, 2 runs (64 to 69 atoms): 43 to 117 s each on 16 vCPUs (AMD EPYC, Intel Xeon).", "RPBE single point on a slab in our DFT code, with a search for lower electronic states, 2 runs (64 to 69 atoms): 26 to 37 s each on 16 vCPUs (AMD EPYC).", "searches for saddles and their ends with a learned potential, and not DFT (69 atoms): 25 s on one shared H100.", "rev-vdW-DF2 force constants of an adsorbate by finite differences in our DFT code (69 atoms): 373 s on 16 vCPUs (AMD EPYC)."]}